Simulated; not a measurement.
{"formula": "Pd6Pt2Al", "space_group": "C2/m", "property": "optical response and colour of a metal", "method": {"name": "r²SCAN", "program": "dft", "known_error": "In our tests on 21 metals, its reflectance near 633 nm missed the measured one by 4 percentage points in the median, but by 19 to 28 in copper, TiN and AuAl₂, and in an earlier test by 38 in VN."}, "notes": ["The spectrum is that of independent particles, without local fields or spin–orbit coupling. The free electrons' damping isn't calculated, but taken as 0.1 eV. The transitions between bands are smeared by 0.1 eV, and their lifetimes, which would smooth peaks and dips, are left out.", "A reflectance is a flat surface's at normal incidence, and the colour is that of its mirror reflection in daylight. They and ε are means over polarisations. The film is free-standing and has that mean ε, and the sunlight is AM1.5G. The sphere is far smaller than the wavelength, and a value for a range is a mean over photon energy.", "The lowest plasmon is taken as the first energy at which ε₁ rises through zero with an ε₂ under 2, or under 5 if that zero is sharp. The strongest peak of energy loss can lie far higher. Over 8 eV ε₁ often grazes zero, so the plasmon can be many eV wide, and another zero could have counted. Its energy hasn't been tested against measurement."], "caution": "The crystal's structure or ground state is in some doubt; see the notes after the results.", "structure": {"cell": {"a": 13.956, "b": 2.814, "c": 7.015, "beta": 104.54}, "sites": [["Pd", "4i", 0.0831, 0, 0.6597], ["Pd", "4i", 0.3408, 0, 0.0071], ["Pd", "4i", 0.422, 0, 0.6914], ["Pt", "4i", 0.2491, 0, 0.3312], ["Al", "2a", 0, 0, 0]], "relaxed_in": "r²SCAN", "starting_structure": "a calculated one from the Alexandria database"}, "values": {"unscreened_plasma_energy_of_free_electrons_eV": 5.13, "least_unscreened_plasma_energy_over_polarisations_eV": 3.84, "polarisation_of_plasmon_and_onset": "in the direction in which the crystal conducts best", "lowest_plasmon_eV": 23.34, "interband_onset_eV": null, "reflectance_percent": {"450 nm": 62, "550 nm": 65, "633 nm": 68, "650 nm": 69}, "permittivity_at_633_nm": {"ε1": -13, "ε2": 19}, "interband_ε2": {"0.5 eV": 118, "0.75 eV": 62, "1 eV": 43, "1.25 eV": 33, "1.5 eV": 27, "2 eV": 18, "3 eV": 11, "5 eV": 5.2}, "plasmonic_quality_−ε1/ε2_at_633_nm": 0.67, "colour_CIELAB": {"L*": 85, "a*": 1, "b*": 3, "C*": 3}, "sunlight_absorbed_by_an_opaque_piece_percent": 28, "daylight_through_a_10_nm_film_percent": 23, "width_of_hyperbolic_range_eV": 0.0, "absorption_of_a_small_sphere_in_water_um2_per_um3": {"400 to 700 nm": 17, "700 to 1350 nm": 3.4}, "mean_interband_ε2_from_800_to_2500_nm": 50}, "ground_state": {"method": "r²SCAN", "program": "dft", "energy_above_hull_meV_per_atom": 39, "magnetic_order": "none"}, "notes_on_the_results": {"notes": ["The free electrons' plasma energy is 5.13 eV (6.0 along b, 5.3 along a and 3.8 perpendicular to the ab plane). The plasmon is given for light polarised in the direction in which the crystal conducts best. That polarisation's ε₁ first rises through zero at 6.16 eV, but with an ε₂ of 4.0 that is too damped to count as a plasmon. With such a loss a zero counts only if its width is under a fifth of its energy, and this one's width is more than that energy. The lowest zero that is sharp, or has little loss, is the plasmon at 23.34 eV.", "For light polarised in the direction in which the crystal conducts best, the ε₂ of the transitions between bands is already over 1 at 0.3 eV, the lowest energy that is looked at, so no onset is given. A clear window, in which it stays under 1 just above the plasmon, is looked for only where the plasmon lies under 5 eV.", "At 633 nm, depending on the polarisation, the reflectance runs from 66 to 70%, a contrast of 5 points by the unrounded values.", "The absorption of a small sphere of it in water has no strong, clear peak between 0.5 and 5 eV, but rises to 92 μm² per μm³ by 5 eV. The sphere's plasmon needs ε₁ near −3.5 and a small ε₂.", "From 6.16 eV to 6.60 eV, ε₁ is negative for one polarisation and positive for another, and that is the widest of several such stretches. But to count as hyperbolic it has to be larger in size than ε₂ in both, and no such range is 0.05 eV wide. Within that stretch it comes nearest at 6.44 eV, where ε is −0.82 + 3.8i at 8° from a and 0.27 + 4.1i along b.", "The remaining notes are on the crystal's structure and ground state.", "Another structure of this formula, one built by analogy with a form of MgPd₆Pt₂, in space group P4_2/mnm, lies 33 meV per atom below the crystal."]}, "run_times": {"this_property": ["r²SCAN single point with independent-particle optics (9 atoms, 480 k-points, 159 bands, k·p interpolation between the k-points): 5.7 min on 4 vCPUs (Intel Xeon)."]}}